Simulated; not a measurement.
{"formula": "Y3InN", "space_group": "P6_3/mmc", "property": "optical response and colour of a metal", "method": {"name": "r²SCAN", "program": "dft", "known_error": "In our tests on 21 metals, its reflectance near 633 nm missed the measured one by 4 percentage points in the median, but by 19 to 28 in copper, TiN and AuAl₂, and in an earlier test by 38 in VN."}, "notes": ["The spectrum is that of independent particles, without local fields or spin–orbit coupling. The free electrons' damping isn't calculated, but taken as 0.1 eV. The transitions between bands are smeared by 0.1 eV, and their lifetimes, which would smooth peaks and dips, are left out.", "A reflectance is a flat surface's at normal incidence, and the colour is that of its mirror reflection in daylight. They and ε are means over polarisations. The film is free-standing and has that mean ε, and the sunlight is AM1.5G. The sphere is far smaller than the wavelength, and a value for a range is a mean over photon energy.", "These are the figures of the magnetic order that is given, and can change much with that order. The plasma energy and colour can be far off if the moments are false.", "The lowest plasmon is taken as the first energy at which ε₁ rises through zero with an ε₂ under 2, or under 5 if that zero is sharp. The strongest peak of energy loss can lie far higher. Over 8 eV ε₁ often grazes zero, so the plasmon can be many eV wide, and another zero could have counted. Its energy hasn't been tested against measurement.", "The remaining notes are on the crystal's structure and ground state.", "r²SCAN can give a metal moments that are too large, or that the real one lacks, and can choose the wrong order."], "caution": "The crystal's structure or ground state is in some doubt; see the notes after the results.", "structure": {"cell": {"a": 6.754, "c": 5.822}, "sites": [["Y", "6h", 0.8383, 0.6766, 0.25], ["In", "2c", "1/3", "2/3", 0.25], ["N", "2a", 0, 0, 0]], "relaxed_in": "r²SCAN", "starting_structure": "a calculated one from the Alexandria database"}, "values": {"unscreened_plasma_energy_of_free_electrons_eV": 1.36, "least_unscreened_plasma_energy_over_polarisations_eV": 1.26, "polarisation_of_plasmon_and_onset": "along c", "lowest_plasmon_eV": 12.81, "interband_onset_eV": null, "reflectance_percent": {"450 nm": 40, "550 nm": 43, "633 nm": 46, "650 nm": 45}, "permittivity_at_633_nm": {"ε1": 3.0, "ε2": 15}, "interband_ε2": {"0.5 eV": 23, "0.75 eV": 16, "1 eV": 23, "1.25 eV": 31, "1.5 eV": 20, "2 eV": 15, "3 eV": 9.2, "5 eV": 6.7}, "colour_CIELAB": {"L*": 72, "a*": 2, "b*": 4, "C*": 4}, "sunlight_absorbed_by_an_opaque_piece_percent": 53, "daylight_through_a_10_nm_film_percent": 35, "width_of_hyperbolic_range_eV": 0.0, "absorption_of_a_small_sphere_in_water_um2_per_um3": {"400 to 700 nm": 19, "700 to 1350 nm": 5.7}, "mean_interband_ε2_from_800_to_2500_nm": 22}, "ground_state": {"method": "r²SCAN", "program": "dft", "energy_above_hull_meV_per_atom": 77, "magnetic_order": "ferromagnetic", "kind_of_order_is_decided_in_this_method": false}, "notes_on_the_results": {"notes": ["The free electrons' plasma energy is 1.36 eV (1.3 across c and 1.5 along c). The plasmon is given for light polarised along c, where the crystal conducts best. That polarisation's ε₁ first rises through zero at 0.26 eV, but with an ε₂ of 25 that is too damped to count as a plasmon. The lowest zero that is sharp, or has little loss, is the plasmon at 12.81 eV.", "Up to 8 eV, the mean ε₂ of the transitions between bands has local peaks of 31 at 1.2 eV, 9.3 at 4.2 eV and 8.7 at 5.7 eV. For light polarised along c, the ε₂ of the transitions between bands is already over 1 at 0.3 eV, the lowest energy that is looked at, so no onset is given. A clear window, in which it stays under 1 just above the plasmon, is looked for only where the plasmon lies under 5 eV.", "At 633 nm, depending on the polarisation, it reflects 48% across c and 43% along c, a contrast of 4 points by the unrounded values.", "The absorption of a small sphere of it in water has no strong, clear peak between 0.5 and 5 eV, but rises to 60 μm² per μm³ by 5 eV. The sphere's plasmon needs ε₁ near −3.5 and a small ε₂.", "From 4.39 eV to 4.99 eV, ε₁ is negative for one polarisation and positive for another, and that is the widest of several such stretches. But to count as hyperbolic it has to be larger in size than ε₂ in both, and no such range is 0.05 eV wide. Within that stretch it comes nearest at 4.80 eV, where ε is −0.56 + 6.9i across c and 2.1 + 7.4i along c.", "The remaining notes are on the crystal's structure and ground state.", "The crystal lies 77 meV per atom above another structure of this formula, one built by analogy with a form of Dy₃InN, in space group Pm-3m.", "The magnetic order is undecided, since a rougher run with opposed spins, which are slight within the atomic spheres, ended near or below parallel spins and wasn't followed up."]}, "run_times": {"this_property": ["r²SCAN single point with independent-particle optics (10 atoms, 576 k-points, 148 bands, k·p interpolation between the k-points, spin-polarised): 52 s on 16 vCPUs (AMD EPYC)."]}}